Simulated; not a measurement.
{"formula": "CsTmSiS4", "space_group": "P2_12_12_1", "property": "surface energy and band edges", "of": {"face": "(0 1 1)", "termination": "S (out of 3 S), with S at 0.26 Å, Tm at 1.19 Å, Si at 1.32 Å, 2 S (out of 3 S) at 1.81 Å and Cs at 2.36 Å beneath it as cut"}, "method": {"name": "r²SCAN+rVV10 on a slab", "program": "our DFT code"}, "notes": ["The cut isn't flat, but goes round some atoms.", "The cut breaks 8.5 Cs–S (3.40 to 3.81 Å) and 5.1 Tm–S (2.79 to 2.92 Å) bonds per nm², for the two new faces together.", "The slab is bare and stoichiometric. A learned potential (PET-OMat) chose its cut and starting positions, from which r²SCAN+rVV10 relaxed it, with its middle held.", "The remaining notes are on the crystal's structure and ground state.", "Tm is calculated as trivalent, with its 4f electrons held in the core, so their moment and levels are left out. Its PAW file is pslibrary's, regenerated with an added f projector that was set by agreement with VASP.", "Tm's empty 4f level may really lie below the conduction band, and narrow the gap.", "The gap in r²SCAN+rVV10 is usually too narrow, unless a real 4f level lies inside it."], "caution": "Some of these results are doubtful; see the notes after them.", "values": {"surface_energy_J_per_m2": null, "ionisation_energy_eV": null, "electron_affinity_eV": null}, "structure": {"cell": {"a": 6.25, "b": 6.625, "c": 17.516}, "sites": [["Cs", "4a", 0.0009, 0.0104, 0.0309], ["Tm", "4a", 0.2081, 0.5185, 0.7282], ["Si", "4a", 0.2099, 0.0211, 0.3321], ["S", "4a", 0.0578, 0.5158, 0.0958], ["S", "4a", 0.0632, 0.7458, 0.8523], ["S", "4a", 0.1011, 0.2454, 0.8431], ["S", "4a", 0.1039, 0.0787, 0.2194]], "relaxed_in": "r²SCAN+rVV10", "starting_structure": "a measured one from the Crystallography Open Database", "slab": {"atoms": 56, "thickness_A": 12.4, "surface_cell": {"a": 6.25, "b": 18.73, "gamma": 90.0}}}, "ground_state": {"method": "r²SCAN+rVV10", "program": "our DFT code", "energy_above_hull_meV_per_atom": 0, "magnetic_order_without_4f_moments": "none"}, "notes_on_the_results": {"notes": ["More than 3.5 Å below the face, neighbouring atoms move 0.7 Å against each other as the slab relaxes, so it may no longer be a piece of this crystal. So its figures are unreliable, and none is given as a value."], "on_the_method": {"known_error": "None applies, since it gives no value."}}, "run_times": {"this_property": ["The learned potential PET-OMat, first guess at the structure, which DFT may not use (28 atoms): 11 s on 4 vCPUs (AMD EPYC).", "The learned potential PET-OMat, screening and relaxations of candidate slabs, 4 runs: from 1.9 min (at most 128 atoms, 1 face) to 5.7 min (at most 128 atoms, 14 faces) on 16 vCPUs, summing to 14 min.", "Our DFT code, r²SCAN+rVV10 relaxation in a fixed cell, 7 runs (cell with vacuum): from 25 s (56 atoms, 9 k-points, 2 steps) to 79 s (84 atoms, 3 k-points, 7 steps) on 16 vCPUs, summing to 5.2 min.", "Our DFT code, r²SCAN+rVV10 single point, 12 runs: from 11 s (56 atoms, 2 k-points, cell with vacuum) to 81 s (84 atoms, 8 k-points, cell with vacuum) on 16 vCPUs (AMD EPYC), summing to 6.9 min.", "Our DFT code, r²SCAN+rVV10 single point (28 atoms, 4 k-points, cell with vacuum): 32 s on 4 vCPUs (Intel Xeon).", "Our DFT code, r²SCAN+rVV10 single point with band energies, 3 runs (cell with vacuum): from 75 s (56 atoms, 16 k-points, bands at 16 k-points) to 2.7 min (84 atoms, 8 k-points, bands at 14 k-points) on 16 vCPUs (AMD EPYC), summing to 6.3 min.", "Our DFT code, r²SCAN+rVV10 single point with band energies, 2 runs (28 atoms, bands at 1 k-point): 19 s (8 k-points) and 27 s (12 k-points) on 4 vCPUs (AMD EPYC).", "Our DFT code, HSE06 single point with band energies (28 atoms, 8 k-points, bands at 3 k-points): 2.1 min on 32 vCPUs (AMD EPYC).", "Our DFT code, HSE06 single point, 2 runs (cell with vacuum): 4.0 min (28 atoms, 4 k-points) and 8.4 min (56 atoms, 2 k-points) on 16 vCPUs.", "Our DFT code, HSE06 single point (56 atoms, 2 k-points, cell with vacuum): 31 min on 32 vCPUs (Intel Xeon).", "Together these used 30 vCPU-hours.", "These runs were for 4 cuts of its faces together."]}}